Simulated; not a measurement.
{"fragment": "CHOH", "formula": "CH2O", "covered_by": "CH2CHCH2*, 3 in the cell, or 2.9 a nm²", "face": "Ir(111)", "about": "Part of a network of reactions for the thermal atomic layer deposition of Ir on itself. The slab was cut from the crystal at rev-vdW-DF2's lattice (a = 3.859 Å), and is 11.1 Å thick, with its lowest 67% of atoms held. In rev-vdW-DF2's tests of this slab with Cl, CO and an adatom, a finer k-mesh than the energies' moved an energy of adsorption by up to 0.02 eV (1.0%), a wider cell (where the site was the same) by 0.05 eV (2.3%), and more held layers by 0.06 eV (2.9%), where the percentages are of those energies' mean size.", "method": "Plane-wave PAW DFT in our DFT code. rev-vdW-DF2 made the structures and vibrations, from starts that learned potentials proposed, and r²SCAN+rVV10, optB88-vdW and RPBE are single points on those structures. optB88-vdW is close kin to rev-vdW-DF2, so their agreement shows little. RPBE has no dispersion, so it binds large fragments too weakly, to the slab and to each other. A star marks what is adsorbed. Energies are electronic, with no zero-point energy unless they say so. PET-MAD ran with D3 dispersion. The slab is Ir96, with its lowest 64 atoms held, in a cell of 1.03 nm² by 27.5 Å, with a dipole correction. Its k-mesh is 2×2 shifted for structures and 3×3 shifted for energies, which are extrapolated from a Gaussian smearing of 0.2 eV. Each energy had a search for lower electronic states. rev-vdW-DF2's also tested for a magnet, and the other methods have spin only where it found one. In a bond or a structure the slab's atoms are marked (s) and the layer's (l), and z is from the slab's highest atom under the layer alone. Atoms count as bonded within 1.22 times the sum of their covalent radii plus 0.1 Å, and hollows of different stacking aren't told apart. Wavenumbers are with the slab held still, so by the reduced mass the stretch of a bond to one of its atoms is too low, by up to about half where that atom is much the lighter. The layer is held still too, so the stretch of a heavy atom's bond to one of its light atoms can be several times too low. The layer's copies are spectators, and whatever the equation names is added to them. Every structure has that same count, which stay whole on the slab but are arranged anew, and its energy is taken against the layer alone, as its own search arranged it, which needn't be the lowest way. What is added can squeeze the spectators into the rest of a small cell, which can cost more than on a wide face at this coverage. Only a metal atom that is added, bare or in a complex, may bond to spectators, and not if one of its ligands is their like. Any other bond to one counts as another species, and so as another step. Whether such a layer would form, or last at a process's temperature, isn't tested here.", "the_layer_alone_in_rev-vdW-DF2": {"copies_by_their_bonds": {"C to 1 Ir (×3)": 3}}, "known_errors": ["Against 9 binding energies of H, O and small molecules on Ru, Rh and Ir, derived from measurements, the mean absolute error was 0.33 eV (29% of the mean size) in rev-vdW-DF2, 0.49 (43%) in r²SCAN+rVV10, 0.33 (29%) in optB88-vdW and 0.29 (25%) in RPBE. In rev-vdW-DF2, all of them were too strong. RPBE's error is mostly that of NH₃ and two alkanes, which it binds too weakly or not at all. In rev-vdW-DF2, 7 differences between them of over 0.2 eV (0.61 on average) were 25% off, and 100% had the right sign. So rev-vdW-DF2 missed our pass mark (0.2 eV and 25%, with differences under 50% off and 85% right in sign). Trends between faces are barely tested. No measured case had a halogen, a precursor or a large ligand, or was on Mo or a compound.", "That check is of clean faces. Among spectators only two values were checked, water's binding among O on Ru and CO's barrier to burning among O on Rh (with 0.44 of a layer, against the measured 0.5), and the mean absolute error was 0.18 eV (20% of the mean size) in rev-vdW-DF2, 0.33 (37%) in r²SCAN+rVV10, 0.18 (21%) in optB88-vdW and 0.27 (30%) in RPBE. These are too few for a pass.", "A lower arrangement may exist. A fragment that is no step's reactant has seldom had such a start.", "Of 161 random states and tops on covered faces, a search twice as long from another seed found one lower by over 0.1 eV for 29 (18%), by 1.12 eV at most, and only a higher one for 25. It found one for 1 of the 2 that had none.", "In 14 random cases with no spin in the narrower cells, VASP's r²SCAN+rVV10 gave the saddles' heights over their two ends within 0.008 eV of this program's on average (1.0% of their mean size), and 0.04 eV at worst."], "search": "The learned potential PET-MAD relaxed 72 starts, and then 32 changes to the lowest. Some were set aside, as it bonded to a spectator (4 starts); a spectator broke up (3 starts); it broke up (2 starts). Another learned potential relaxed the lowest again. DFT relaxed 5 of the proposed structures.", "reaction": "CH4(g) + H2O(g) → CHOH* + 2 H2(g)", "its_energy_eV": {"covered": {"rev-vdW-DF2": 1.19, "r²SCAN+rVV10": 1.27, "optB88-vdW": 1.23, "RPBE": 2.26, "range": "1.07 eV, 72% of their mean size (0.08 eV without RPBE)", "signs": "agree"}, "clean": {"rev-vdW-DF2": 0.93, "r²SCAN+rVV10": 0.97, "optB88-vdW": 0.92, "RPBE": 1.55}}, "rise_from_the_clean_face_eV": {"rev-vdW-DF2": 0.26, "r²SCAN+rVV10": 0.31, "optB88-vdW": 0.31, "RPBE": 0.71, "range": "0.45 eV, 113% of their mean size (0.05 eV without RPBE)", "signs": "agree"}, "in_rev-vdW-DF2": {"bonded": "C to 1 Ir", "bonded_on_the_clean_face": "C to 1 Ir", "bonds_to_the_slab_Å": {"C1–Ir(s)": [1.89]}, "own_bonds_Å": {"C1–H2": 1.1, "C1–O3": 1.32, "O3–H4": 1.0}, "bader_charge_e": 0.03, "bader_charges_e": {"C1": 0.52, "H2": 0.06, "O3": -1.08, "H4": 0.54}, "work_function_eV": {"the_layer_alone": 4.14, "with_it": 4.36}, "wavenumbers_cm-1": "50 109 138 343 647 673 903 1178 1224 1380 2951 3074", "to_the_nearest_spectators_Å": ["H2–H(l) 2.03", "O3–H(l) 3.06", "C1–H(l) 3.51"], "structure_Å": "C1 0.00 0.00 1.93; H2 -0.62 -0.62 2.59; O3 0.78 0.77 2.67; H4 1.32 1.33 2.04; Ir(s) -0.08 -0.08 0.04; H(l) -1.46 -2.48 2.53; H(l) -0.81 3.34 2.16; H(l) -3.12 1.54 2.35"}, "run_times": ["a search for a fragment's layers with the learned potential PET-MAD (152 atoms): 3,305 s on 16 vCPUs (AMD EPYC).", "anneals by molecular dynamics, and relaxations with a learned potential, and not DFT (120 atoms): 92 s on one shared H100.", "relaxations with a learned potential, and not DFT, 2 runs (120 to 124 atoms): 1 to 2 s each on one shared H100.", "rev-vdW-DF2 relaxation of a slab in our DFT code, 10 runs (120 to 124 atoms): 111 to 335 s each on 16 vCPUs (AMD EPYC, Intel Xeon).", "rev-vdW-DF2 single point on a slab in our DFT code, with a search for lower electronic states, 4 runs (120 to 124 atoms): 62 to 797 s each on 16 vCPUs (AMD EPYC, Intel Xeon).", "a search for a fragment's poses with the learned potential PET-MAD (100 atoms): 173 s on 16 vCPUs (AMD EPYC).", "a search for a fragment's poses among spectators with the learned potential PET-MAD (124 atoms): 504 s on 16 vCPUs (Intel Xeon).", "r²SCAN+rVV10 single point on a slab in our DFT code, with a search for lower electronic states, 2 runs (120 to 124 atoms): 332 to 336 s each on 16 vCPUs (AMD EPYC).", "optB88-vdW single point on a slab in our DFT code, with a search for lower electronic states, 2 runs (120 to 124 atoms): 81 to 90 s each on 16 vCPUs (AMD EPYC).", "RPBE single point on a slab in our DFT code, with a search for lower electronic states, 2 runs (120 to 124 atoms): 95 to 405 s each on 16 vCPUs (AMD EPYC, Intel Xeon).", "rev-vdW-DF2 force constants of an adsorbate by finite differences in our DFT code (124 atoms): 748 s on 16 vCPUs (Intel Xeon)."]}